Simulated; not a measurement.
{"formula": "Ba2Au4Ga3Sb", "space_group": "P-4m2", "property": "Mössbauer parameters", "of": {"nucleus": "197Au"}, "method": {"name": "r²SCAN", "program": "dft", "known_error": "Those of linear gold(I) were 11 to 38% too small, and those of square-planar gold(III) up to 1.9 mm/s off, most of all where the measured one is near zero."}, "notes": ["Spin–orbit coupling is left out, which can move the gradients at and beside Au and Sb. In our tests it moved some heavy elements' by next to nothing, and Bi's in Bi₂Se₃ by over half.", "The line was fitted to shifts from −1.47 to +2.45 mm/s, so one outside that range may be further off."], "structure": {"cell": {"a": 4.774, "c": 10.483}, "sites": [["Ba", "2g", 0, 0.5, 0.2453], ["Au", "1a", 0, 0, 0], ["Au", "1b", 0.5, 0.5, 0], ["Au", "2g", 0, 0.5, 0.6428], ["Ga", "1c", 0.5, 0.5, 0.5], ["Ga", "2g", 0, 0.5, 0.8901], ["Sb", "1d", 0, 0, 0.5]], "relaxed_in": "r²SCAN", "starting_structure": "a calculated one from the Alexandria database"}, "values": {"sites": {"Au1": {"isomer_shift_mm_per_s": null, "quadrupole_splitting_mm_per_s": 2.45, "Vzz_1e21_V_per_m2": 23.1, "asymmetry": 0, "Vzz_axis": "along c"}, "Au2": {"isomer_shift_mm_per_s": null, "quadrupole_splitting_mm_per_s": 2.54, "Vzz_1e21_V_per_m2": 23.9, "asymmetry": 0, "Vzz_axis": "along c"}, "Au3": {"isomer_shift_mm_per_s": null, "quadrupole_splitting_mm_per_s": 0.94, "Vzz_1e21_V_per_m2": 8.41, "asymmetry": 0.6, "Vzz_axis": "at right angles to c"}}}, "ground_state": {"method": "r²SCAN", "program": "dft", "energy_above_hull_meV_per_atom": 63, "magnetic_order": "none"}, "notes_on_the_results": {"notes": ["The parameters are for atoms at rest. Velocities are for the γ ray of 77.3 keV. The splitting has the sign of eQVzz, for the ground level's tabulated quadrupole moment Q of +547 mb (Stone, IAEA, INDC(NDS)-0833, 2021). A site's number counts its element's sites in the structure's order.", "At Au1 the isomer shift comes out as +4.52 mm/s.", "At Au2 the isomer shift comes out as +4.43 mm/s.", "At Au3 the isomer shift comes out as +3.42 mm/s.", "By Löwdin's projections in the DFT code, Au1's d orbitals hold 9.62 electrons, and dxy + dx²−y² − (dxz + dyz)/2 − dz² is −0.03, with z along the axis of Vzz; Au2's d orbitals hold 9.62 electrons, and dxy + dx²−y² − (dxz + dyz)/2 − dz² is −0.03, with z along the axis of Vzz; Au3's d orbitals hold 9.61 electrons, and dxy + dx²−y² − (dxz + dyz)/2 − dz² is 0.00, with z along the axis of Vzz. These counts move charge from anions to cations, so they compare only between sites with like neighbours, and to about 0.03 electron. A positive imbalance makes Vzz more positive, but uneven p orbitals, which aren't counted, often outweigh it.", "The isomer shift is against a source in Pt, from the density at the nucleus by a straight line that is fitted to the measured shifts of 12 sites. It misses those by nearly a fifth of their range, so the shift isn't given as a value."]}, "run_times": {"this_property": ["r²SCAN single point with electric field gradients (10 atoms, 1,620 k-points): 5.2 min on 4 vCPUs (Intel Xeon).", "r²SCAN single point with electric field gradients on a coarser k-mesh as a check (10 atoms, 768 k-points): 42 s on 4 vCPUs (Intel Xeon).", "r²SCAN single point (10 atoms, 384 k-points): 47 s on 4 vCPUs (AMD EPYC).", "Together these used 27 vCPU-minutes."]}}